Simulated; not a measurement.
{"step": "Cu(P(CH3)3)(Cp)* → Cu(P(CH3)3)* + (Cp)*", "abbreviations": {"Cp": "cyclopentadienyl, C5H5"}, "face": "θ-CuAl₂(001)", "about": "Part of a network of reactions for the thermal atomic layer deposition of CuAl2 on itself. The slab was cut from the crystal at rev-vdW-DF2's lattice (a = 6.044, c = 4.870 Å), and is 7.1 Å thick, with its lowest 55% of atoms held and Al outermost. In rev-vdW-DF2 it had the lowest surface energy of 29 endings of 9 low-index faces that aren't polar, each in its smallest cell, at chemical potentials midway between those of the film's equilibria with its two neighbouring solids. In rev-vdW-DF2's tests of this slab with Cl, CO and an adatom, a finer k-mesh than the energies' moved an energy of adsorption by up to 0.07 eV (5.8%), a wider cell (where the site was the same) by 0.02 eV (1.8%), and more held layers by 0.10 eV (8.0%), where the percentages are of those energies' mean size. The film is taken to be this form of the crystal, though it may grow in another, or be amorphous.", "method": "Plane-wave PAW DFT in our DFT code. rev-vdW-DF2 made the structures and vibrations, from starts that learned potentials proposed, and r²SCAN+rVV10, optB88-vdW and RPBE are single points on those structures. optB88-vdW is close kin to rev-vdW-DF2, so their agreement shows little, and RPBE has no dispersion, so it binds large fragments too weakly. A star marks what is adsorbed. Each fragment is alone in its cell on a clean face, where a film that grows is crowded and rough. Energies are electronic, with no zero-point energy unless they say so. The slab is Al80Cu30, with its lowest 60 atoms held, in a cell of 1.83 nm² by 27.5 Å, with a dipole correction. Its k-mesh is 2×2 shifted for structures and 3×3 for energies, which are extrapolated from a Gaussian smearing of 0.2 eV. Each energy had a search for lower electronic states. rev-vdW-DF2's also tested for a magnet, and the other methods have spin only where it found one. Wavenumbers are with the slab held still, so by the reduced mass the stretch of a bond to one of its atoms is too low, by up to about half where that atom is much the lighter. Reactants and products are each at their lowest found, and apart, from runs that aren't among those timed here. For a metal complex that any cycle doses, a whole silane, H2, O2, O3 and N2O, that is only among the forms in which it lands from the gas. Free molecules and solids were relaxed in rev-vdW-DF2 too, in cells and meshes of their own, and each method has one cutoff for them and the slab. Atoms count as bonded within 1.22 times the sum of their covalent radii plus 0.1 Å, and hollows of different stacking aren't told apart.", "search": "The learned potential PET-MAD began 32 scans, and refined the lowest, which it also tried at 24 other places. Another learned potential climbed from 32 copies of the lowest tops. DFT tried 2 of the lowest paths, and a lower one may exist. Moves between sites and conformers are taken to be faster than the step. One calculator jumped between all these structures, which is the likely cause of any warning on its trajectory's energy.", "known_errors": ["Against 15 barriers of small molecules on Ru, Rh, Ir and NiAl, derived from measurements (three are those of functionals that match molecular beams, one of them RPBE), the mean absolute error was 0.41 eV (46% of the mean size) in rev-vdW-DF2, 0.50 (55%) in r²SCAN+rVV10, 0.35 (39%) in optB88-vdW and 0.16 (18%) in RPBE. On average rev-vdW-DF2 put the 7 from the gas 0.56 eV (77%) too low, the 5 splittings on the surface 0.29 eV (31%) too low and the 3 recombinations 0.28 eV (22%) too high. In rev-vdW-DF2, 29 differences between them of over 0.2 eV (0.87 on average) were 58% off, and 86% had the right sign. So rev-vdW-DF2 missed our pass mark (0.2 eV and 25%, with differences under 50% off and 85% right in sign). RPBE met it. Trends between faces are barely tested. No measured case had a halogen, a precursor or a large ligand, or was on Mo or a silicide.", "In all 26 whole reactions that were checked against tabulated enthalpies (of metal halides, carbonyls and RuO₄), all four methods put the way from the gaseous precursor to the film too far uphill, by a mean 1.6 to 1.9 eV a molecule (47% to 57% of the mean size). Their spread doesn't show this error, and how it's shared among the steps is unknown.", "A random 162 steps were searched again on PET-MAD alone, about three times as hard and from another seed. In rev-vdW-DF2 its top was over 0.1 eV lower (about 14% of a typical barrier) in 24, and that much higher in 11. Only 10 of the lower ones were converged saddles that lead to the products, and those were at most 0.5 eV lower.", "As a test of the program alone, VASP made r²SCAN+rVV10 single points on the same structures for 1099 steps of smaller fragments without spin. Its barriers differed from our DFT code's by a mean 0.004 eV (0.6% of their mean size), and by at most 0.03."], "outcome": "The top is a saddle that was converged on DFT's forces, with a negative curvature along its mode. DFT relaxations from its two sides gave the structures before and after it. Those could stop at 0.05 eV/Å, so either may be a shelf and no true minimum.", "top_above_the_reactants_eV": {"rev-vdW-DF2": 0.04, "r²SCAN+rVV10": 0.06, "optB88-vdW": 0.03, "RPBE": 0.01, "range": "0.05 eV, of values near zero (0.03 eV without RPBE)"}, "top_above_the_free_molecule_eV": {"rev-vdW-DF2": -1.73, "r²SCAN+rVV10": -1.72, "optB88-vdW": -1.91, "RPBE": -0.46, "range": "1.45 eV, 100% of their mean size (0.19 eV without RPBE)", "signs": "agree"}, "reaction_energy_eV": {"rev-vdW-DF2": -0.89, "r²SCAN+rVV10": -0.95, "optB88-vdW": -0.81, "RPBE": -1.02, "range": "0.21 eV, 23% of their mean size (0.14 eV without RPBE)", "signs": "agree"}, "rates": {"about": "By transition-state theory, at kT/h over the highest in free energy of the top and the two sides, with no tunnelling, diffusion or count of equivalent paths. Where two fragments meet, a constant is per site, and is to be multiplied by both coverages. The adsorbate's atoms vibrate harmonically on a rigid slab, with imaginary modes and those under 50 cm⁻¹ raised to that, which understates the entropy of what is loosely bound.", "°C": [200, 300, 400], "forward": {"rev-vdW-DF2_zero_point_change_to_the_top_eV": -0.01, "rev-vdW-DF2_prefactor_over_the_top_at_300_°C_per_s": "2.6e+12", "log10_rate_constant_per_s": {"rev-vdW-DF2": [12.1, 12.2, 12.2], "r²SCAN+rVV10": [11.9, 12.0, 12.0], "optB88-vdW": [12.2, 12.2, 12.3], "RPBE": [12.4, 12.4, 12.4], "range": [0.5, 0.4, 0.4], "range_without_RPBE": [0.3, 0.2, 0.3]}}, "backward": {"rev-vdW-DF2_zero_point_change_to_the_top_eV": -0.02, "rev-vdW-DF2_prefactor_over_the_top_at_300_°C_per_s": "1.4e+12", "log10_rate_constant_per_s": {"rev-vdW-DF2": [2.5, 4.2, 5.4], "r²SCAN+rVV10": [1.6, 3.5, 4.8], "optB88-vdW": [3.5, 5.0, 6.1], "RPBE": [1.5, 3.3, 4.7], "range": [2.0, 1.7, 1.4], "range_without_RPBE": [1.9, 1.5, 1.3]}}, "from_the_gas": {"about": "Of an ideal gas that is trapped at every collision, and then either leaves or takes this step, on 15 sites a nm².", "collisions_per_site_and_s_at_10_Pa": [5600.0, 5100.0, 4700.0], "log10_chance_per_collision": {"rev-vdW-DF2": [0.0, 0.0, 0.0], "r²SCAN+rVV10": [0.0, 0.0, 0.0], "optB88-vdW": [0.0, 0.0, 0.0], "RPBE": [-1.2, -1.9, -2.4], "range": [1.2, 1.9, 2.4], "range_without_RPBE": [0.0, 0.0, 0.0]}}}, "in_rev-vdW-DF2": {"apart": {"Cu(P(CH3)3)(Cp)*": "Cu to 3 Al; C to 1 Al", "Cu(P(CH3)3)*": "Cu to 4 Al and 1 Cu", "(Cp)*": "C to 1 Al"}, "along_the_path": {"before": {"eV_against_the_top_on_the_structures_mesh": -0.02, "parting_Cu1–C19_Å": 2.33, "bonded": "Cu to 3 Al; C to 1 Al"}, "top": {"eV_against_the_top_on_the_structures_mesh": 0.0, "parting_Cu1–C19_Å": 2.6, "bonded": "Cu to 3 Al; C to 1 Al"}, "after": {"eV_against_the_top_on_the_structures_mesh": -0.41, "parting_Cu1–C19_Å": 4.28, "bonded": "Cu to 3 Al and 2 Cu; C to 1 Al"}}, "at_the_top": {"bonds_to_the_slab_Å": {"Cu1–Al(s)": [2.44, 2.45, 2.56], "C17–Al(s)": [2.19]}, "own_bonds_Å": {"Cu1–P6": 2.26, "C2–P6": 1.83, "P6–C7": 1.84, "P6–C11": 1.83, "C15–C17": 1.45, "C17–C19": 1.45, "C19–C21": 1.4, "C15–C23": 1.39, "C21–C23": 1.43}, "bader_charge_e": -1.26, "bader_charges_e": {"Cu1": -0.75, "C2": -0.54, "P6": 1.54, "C7": -0.52, "C11": -0.54, "C15": -0.1, "C17": -0.45, "C19": -0.11, "C21": -0.07, "C23": -0.05}, "work_function_eV": {"clean": 4.06, "with_it": 3.36}, "largest_move_of_a_slab_atom_Å": 0.4, "wavenumbers_cm-1": "20 42 51 62 65 81 95 104 112 123 146 153 186 192 206 211 215 233 245 252 324 578 606 643 681 707 715 721 755 771 788 813 821 826 831 864 931 933 937 972 984 1044 1048 1098 1227 1265 1268 1288 1293 1358 1387 1393 1400 1403 1408 1414 1422 1457 2928 2931 2945 3007 3012 3024 3026 3029 3031 3041 3074 3082 3100 3120", "structure_Å": "Cu1 0.00 0.00 1.78; C2 -2.68 -0.46 3.88; H3 -2.36 -1.51 4.01; H4 -3.24 -0.14 4.77; H5 -3.34 -0.42 3.00; P6 -1.22 0.60 3.59; C7 -0.36 0.57 5.21; H8 0.08 -0.42 5.39; H9 0.46 1.31 5.20; H10 -1.05 0.82 6.02; C11 -1.93 2.29 3.56; H12 -2.48 2.49 4.49; H13 -2.62 2.38 2.71; H14 -1.12 3.03 3.44; C15 3.49 -2.73 2.70; H16 4.40 -3.30 2.53; C17 3.37 -1.28 2.55; H18 4.23 -0.62 2.71; C19 2.06 -0.94 3.06; H20 1.76 0.08 3.30; C21 1.39 -2.13 3.38; H22 0.37 -2.22 3.76; C23 2.27 -3.22 3.14; H24 2.03 -4.28 3.29; Al(s) 0.41 -1.57 -0.04; Al(s) -1.82 0.60 0.09; Al(s) 1.29 1.11 0.03; Al(s) 3.49 -1.20 0.36"}}, "notes": ["Whatever has over nine atoms other than H is in a wider cell than the rest. Each energy is taken against its own cell's clean slab."], "doubts": ["Some of these results are doubtful; see the notes after them."], "notes_on_the_results": {"doubts": ["On a rigid slab the saddle has no imaginary mode, so its lowest one is left out of the rates."]}, "run_times": ["a search for a fragment's poses with the learned potential PET-MAD (134 atoms): 1,659 s on 16 vCPUs (Intel Xeon).", "a search for a step's saddles with the learned potential PET-MAD (134 atoms): 1,761 s on 16 vCPUs (AMD EPYC).", "rev-vdW-DF2 search for a saddle and its ends in our DFT code, with the learned potential PET-MAD choosing the steps, 2 runs (134 atoms): 1,364 to 2,292 s each on 16 vCPUs (AMD EPYC, Intel Xeon).", "rev-vdW-DF2 relaxation of a slab in our DFT code (110 atoms): 31 s on 16 vCPUs (AMD EPYC).", "rev-vdW-DF2 single point on a slab in our DFT code, with a search for lower electronic states, 3 runs (110 to 134 atoms): 26 to 293 s each on 16 vCPUs (AMD EPYC).", "r²SCAN+rVV10 single point on a slab in our DFT code, with a search for lower electronic states, 2 runs (110 to 134 atoms): 165 to 353 s each on 16 vCPUs (AMD EPYC, Intel Xeon).", "optB88-vdW single point on a slab in our DFT code, with a search for lower electronic states, 2 runs (110 to 134 atoms): 61 to 97 s each on 16 vCPUs (AMD EPYC).", "RPBE single point on a slab in our DFT code, with a search for lower electronic states, 2 runs (110 to 134 atoms): 47 to 170 s each on 16 vCPUs (AMD EPYC, Intel Xeon).", "searches for saddles and their ends with a learned potential, and not DFT (134 atoms): 10 s on one shared H100.", "rev-vdW-DF2 force constants of an adsorbate by finite differences in our DFT code, 4 runs (134 atoms): 919 to 2,230 s each on 16 vCPUs (AMD EPYC, Intel Xeon)."]}